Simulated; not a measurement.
{"material": "amorphous C₈₅H₁₅ at 2.180 g/cm³", "nominal_atomic_percent": {"C": 85.0, "H": 15.0}, "how_its_cells_were_made": "Learned potentials (NEPs) cooled 6 melts of about 112 atoms (starting temperature 4000 K) at 140 K/ps, at the stated density. Of several coolings of each, the amorphous one of lowest energy was annealed by the learned potential PET-MAD. The amorphous ones were 4 from NEP89. VASP, in r²SCAN+rVV10 without spin, then relaxed each glass's atoms at 0 K. Springs hindered gas molecules from forming while it was hot. The density is an input. So fast a quench leaves far more dangling bonds than a real film has, and the composition may really crystallise or unmix.", "cell": "Number 2 of 4. One cell's values scatter about the glass's.", "atoms_in_the_cell": {"C": 93, "H": 16}, "structure": {"method": "A learned potential's quench, last relaxed in r²SCAN+rVV10 by our DFT code.", "cubic_cell_side_angstrom": 9.521, "positions_angstrom": {"C": [[1.78, 1.44, 1.73], [0.14, 3.45, 4.85], [5.25, 6.46, 6.44], [7.96, 7.08, 1.96], [1.15, 1.49, 0.35], [8.67, 7.97, 6.37], [2.52, 6.53, 6.85], [7.52, 9.06, 3.62], [1.95, 3.16, 7.94], [7.11, 3.37, 5.85], [1.98, 2.74, 9.35], [7.57, 2.34, 5.08], [4.37, 1.88, 9.01], [5.72, 7.15, 5.17], [8.69, 0.58, 7.44], [1.51, 3.45, 4.66], [1.55, 3.95, 0.6], [0.77, 7.84, 8.21], [1.14, 1.66, 3.02], [5.89, 4.7, 2.24], [8.78, 0.06, 3.29], [7.08, 4.56, 1.5], [8.84, 3.06, 0.85], [6.26, 5.88, 7.26], [2.57, 7.77, 3.16], [3.42, 3.62, 6.05], [7.23, 5.3, 4.31], [2.51, 4.9, 0.85], [9.21, 9.33, 6.33], [7.72, 4.69, 5.69], [0.22, 8.54, 2.92], [3.99, 6.38, 7.04], [1.74, 5.53, 6.26], [4.68, 3.66, 5.57], [5.65, 1.62, 6.12], [5.79, 3.05, 6.41], [1.47, 8.46, 3.62], [8.84, 2.38, 4.4], [2.91, 8.12, 8.73], [3.49, 7.68, 4.26], [3.13, 8.75, 5.22], [3.0, 2.82, 7.17], [7.14, 7.67, 3.17], [4.93, 4.14, 4.24], [5.49, 8.71, 5.04], [5.69, 1.59, 9.2], [2.9, 7.14, 1.93], [5.69, 7.71, 2.82], [4.01, 7.39, 1.17], [8.16, 0.08, 8.61], [4.72, 4.99, 8.97], [3.17, 2.76, 2.98], [2.05, 6.11, 1.49], [3.7, 1.53, 7.63], [4.93, 7.64, 4.03], [8.1, 8.18, 8.85], [5.98, 5.02, 8.35], [8.04, 1.15, 0.1], [9.35, 5.27, 1.53], [7.93, 7.07, 5.74], [0.87, 0.24, 5.79], [7.1, 6.82, 4.55], [6.64, 1.25, 5.18], [1.78, 9.04, 4.94], [4.1, 3.76, 3.11], [2.38, 4.46, 5.35], [9.22, 1.8, 0.41], [7.61, 5.86, 6.66], [6.59, 0.03, 4.57], [8.03, 5.53, 1.78], [7.45, 3.25, 0.96], [6.88, 2.01, 0.4], [2.0, 7.56, 7.76], [7.8, 7.37, 0.39], [6.05, 4.72, 3.69], [4.02, 6.08, 8.45], [3.69, 7.19, 9.27], [2.0, 2.54, 3.75], [8.87, 5.93, 7.49], [8.96, 7.43, 7.76], [5.25, 7.88, 1.56], [2.99, 2.12, 1.73], [4.56, 0.9, 6.56], [4.66, 4.24, 1.91], [4.31, 9.28, 5.78], [0.25, 4.07, 1.02], [9.17, 4.49, 5.65], [3.95, 4.26, 0.61], [3.45, 2.67, 0.37], [9.41, 7.42, 2.21], [9.36, 1.37, 3.54], [0.69, 6.3, 1.78], [0.34, 5.39, 6.44]], "H": [[2.88, 0.83, 7.81], [7.77, 6.38, 9.51], [1.34, 0.64, 9.22], [6.02, 0.85, 8.46], [2.92, 4.98, 4.54], [5.63, 3.27, 7.45], [8.92, 5.31, 8.39], [8.86, 1.65, 7.39], [1.3, 3.98, 7.69], [5.96, 8.12, 0.77], [2.7, 9.03, 9.27], [6.79, 4.38, 8.67], [3.2, 6.73, 4.74], [1.25, 1.18, 6.2], [8.07, 5.16, 3.63], [0.75, 8.51, 9.06]]}}, "density": {"method": "It's an input.", "g_per_cm3": 2.18}, "pressure": {"method": "The static pressure at that density, in r²SCAN+rVV10 by our DFT code.", "known_error": "It was within 1.5 GPa of VASP's in 19 films. It depends on the quench, and isn't a prediction of a deposited film's stress.", "gpa": 6.0}, "thermal_conductivity": {"method": "Calculated by the harmonic theory of Allen and Feldman, in r²SCAN+rVV10 without spin, by our plane-wave PAW DFT code. That relaxed the cell's atoms again at its volume, to 0.003 eV/Å, and found its force constants by perturbation theory, at 500 eV and the k-point (¼, ¼, ¼). They were interpolated to 4×4×4 wavevectors. The long-ranged forces of the Born charges are left out in this cell, where the filled and empty levels at that k-point, which may be a defect's, lie within 0.5 eV, and the levels there are smeared by 0.05 eV. A mode's diffusivity sums its couplings to the others by the heat flux, and we gave that sum's delta function a Gaussian's standard deviation of 2.7 meV, which is four spacings of the lower half of the modes. The modes have Bose–Einstein statistics, and the structure is frozen at every temperature. Anharmonicity, the long free paths of sound waves, any electrons' heat and a film's interfaces are left out.", "known_error": "It failed its check, and can read far too low. For 17 films of silicon nitride, silicon and carbon at room temperature, it gave a median 0.7 of the measured value, and 0.4 to 1.0 for eight in ten. It told them apart no better than one constant does. Hydrogenated silicon came out at a third of the measured value, and a bulk diamond-like carbon at under a tenth. Three carbon films read 0.8 to 1.5 at room temperature, and 0.4 to 0.9 at 100 K.", "cautions": ["Some of these results are doubtful; see the notes after them."], "at_300_k_w_per_m_k": 1.48, "along_x_y_and_z_at_300_k_w_per_m_k": [1.96, 1.19, 1.3], "by_temperature_w_per_m_k": {"100 K": 0.388, "150 K": 0.689, "200 K": 0.986, "250 K": 1.25, "300 K": 1.48, "400 K": 1.83, "500 K": 2.07, "600 K": 2.23}, "notes_on_the_results": {"cautions": ["In this cell, halving or doubling the Gaussian changes the value at 100 K by 17%."]}}, "notes_on_the_results": {"remarks": ["2 of the 6 melts ended with crystallites or stacked layers, and are left out."]}, "run_times": ["r²SCAN+rVV10 relaxation, perturbation theory and Allen–Feldman sums in our DFT code (109 atoms): 377 s on 16 vCPUs (AMD EPYC)."]}